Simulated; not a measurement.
{"material": "amorphous SiO₂/largely crystalline HfO₂ with an oxide layer of 75% Sr and 25% Tc", "family": "dipole layers between amorphous silica and largely crystalline hafnia", "design": {"dopant": "Tc", "codopant": "Sr", "share": 75}, "added_cations_1e14_per_cm2": {"Sr": 5.44, "Tc": 1.81}, "method": "Learned potentials made this structure. NEP89 quenched the two films, and PET-MAD relaxed them, and then, with every mass set to 25 u, melted the middle of the stack at 5000 K, held it at 3200 K for 4.5 ps, cooled it to 1400 K in 9 ps and then to 100 K, and relaxed it. r²SCAN at 500 eV (PAW, Γ point, dipole correction) then relaxed it for up to 12 steps, towards 0.12 eV/Å. Atoms tagged 0 stayed where the potentials put them, and those tagged 2 moved as one body. The undoped stacks' and crystalline oxides' values were calculated beforehand in the DFT code, with the same PAW files. A threshold shift is the vacuum step of a blank, which is the same stack with a layer of HfO₂, less this stack's. In trials with Tc alone, no chain of bonds joined the silica to the hafnia in 8 of 11 cells. The shift of such a cell is that of two separate faces with the oxide between them, and not of a bonded gate stack.", "check_against_measurements": "This method missed its check: for six elements, differences between mean shifts were 0.32 V off, where 0.25 was allowed and predicting no change gives 0.44. That supports a large change's direction, and not its size. The other quantities are unchecked. Measured with Sr alone, in other stacks: the most negative of five caps of unknown dose (Kirsch et al., Applied Physics Letters, 2008), whose shifts were 0.25 to 0.6 V in size (Sivasubramani et al., VLSI Symposium 2007). No measured shift was compared for Tc.", "limits": "There is no silicon channel, gate metal or fixed charge, and the layer was put at the interface by hand. The potentials have no explicit long-range electrostatics. PET-MAD's energies favour large dipoles more than r²SCAN's do, so it probably exaggerates differences between layers. The slab's free faces can set its gap. The melt's height is fixed by an assumed volume for each oxide, which the added thickness mostly repeats.", "note": "This is one small glass. Its step scatters from glass to glass by 0.6 to 1.2 V, depending on the layer, so only the mean of many is a prediction. A state's shares are as the DFT code divides it among the atoms, and another division would give other shares.", "zero_of_the_shifts": "The blank only adds HfO₂ to HfO₂, which should shift nothing, yet its vacuum step lies 0.26 ± 0.05 V from that of the stack with no layer, for an unknown cause. So the zero of these shifts is unsure by about that much, and those from the blank were mostly more negative than the measured ones.", "threshold_shift_of_all_cells_V": {"mean": -0.883, "standard_error": 0.09, "cells": 110, "mean_from_the_stack_with_no_layer": -0.602}, "r2SCAN": {"vacuum_step_hafnia_less_silica_eV": 0.244, "slab_gap_eV": 1.732, "highest_filled_state_shares": {"Si": 0.0, "O": 0.92, "Hf": 0.0, "Tc": 0.01, "Sr": 0.07}, "lowest_empty_state_shares": {"Si": 0.0, "O": 0.5, "Hf": 0.01, "Tc": 0.49, "Sr": 0.01}, "threshold_shift_V": -1.845, "largest_force_left_eV_per_angstrom": 0.768, "dopants": {"Sr": {"effective_coordination_number": 4.67, "oxygen_bond_angstrom": 2.51, "share_of_its_oxygens_on_Si": 0.14, "share_of_its_oxygens_on_Hf": 0.62}, "Tc": {"effective_coordination_number": 3.97, "oxygen_bond_angstrom": 1.72, "share_of_its_oxygens_on_Si": 0.0, "share_of_its_oxygens_on_Hf": 0.12}}, "Si_O_Si_bridges": 47, "oxygens_on_one_Si": 2, "O_O_bonds": 0}, "structure_from_the_learned_potentials": {"cell_angstrom": [10.5, 10.5, 30.0], "elements": "Si Si Si Si O Si O O O O O O O O Si O Si O O O O Si Si O Si O Si Si O Si O Si O O Si O O Si Si O Si O O O Si O Si O O O O O O O O Si O O O Si O O O O O O Si O O O Si O O O O Hf Hf Hf O O Hf O Hf O Hf O O Hf O O Hf Hf O O Hf Hf O O Hf Hf O O O O Hf O O Hf O Hf O O Hf O O O O O O O Hf O O O O Hf Hf O O O O O Hf Hf O O O O O O O O Hf Hf Tc O Sr O Sr O O Sr Sr Tc O O O Sr O Sr O O O O O", "tags": "101101010100101010011001100100000010100100011100110111110010110101011110122222222111122111122121111111221112212121212212111211212211122212122222111111111111111111111", "positions_angstrom": [[3.975, 0.29, 11.588], [0.029, 0.477, 6.28], [5.249, 2.954, 12.166], [1.405, 0.999, 9.934], [0.359, 4.674, 5.64], [9.384, 2.482, 11.062], [9.82, 3.483, 7.663], [8.726, 1.191, 11.776], [0.684, 6.24, 7.85], [7.037, 9.573, 12.17], [0.181, 1.954, 5.628], [3.672, 9.9, 7.932], [10.258, 7.566, 10.029], [10.15, 7.222, 5.652], [4.551, 3.989, 9.543], [7.643, 7.976, 5.729], [10.301, 6.176, 9.176], [6.54, 6.491, 7.528], [8.519, 3.264, 5.36], [4.788, 10.379, 10.24], [1.423, 7.995, 12.123], [5.299, 6.483, 8.539], [2.772, 0.63, 7.33], [4.101, 4.068, 12.634], [8.358, 10.095, 11.491], [7.267, 3.893, 7.582], [9.726, 9.904, 8.801], [3.112, 5.043, 11.817], [4.418, 3.445, 8.031], [9.18, 8.419, 6.156], [9.658, 9.838, 5.48], [4.358, 3.107, 6.461], [4.987, 6.878, 5.449], [2.139, 1.494, 8.558], [0.156, 4.979, 11.808], [1.559, 10.446, 6.488], [3.774, 9.346, 12.426], [0.732, 6.16, 6.22], [6.57, 6.749, 5.939], [5.292, 8.003, 9.124], [3.713, 6.039, 6.112], [9.44, 8.628, 7.775], [3.912, 6.239, 7.716], [5.242, 2.916, 10.523], [4.211, 9.194, 9.286], [3.639, 6.616, 11.955], [8.556, 4.02, 8.537], [9.779, 0.637, 7.724], [4.75, 1.391, 12.51], [9.847, 6.368, 12.272], [2.232, 6.563, 5.719], [0.326, 2.084, 10.428], [5.518, 5.331, 9.641], [9.562, 9.098, 12.086], [8.444, 3.143, 9.898], [10.403, 7.827, 11.635], [7.074, 5.351, 5.289], [8.817, 5.601, 8.86], [9.695, 3.716, 12.128], [9.993, 3.36, 6.051], [0.429, 5.097, 10.217], [2.502, 0.806, 11.12], [3.708, 4.437, 5.764], [0.637, 10.084, 9.623], [3.584, 1.677, 6.372], [1.627, 4.948, 12.461], [7.146, 3.866, 5.957], [3.175, 4.519, 10.263], [2.999, 8.456, 10.105], [8.501, 9.978, 9.85], [2.967, 8.093, 11.686], [5.812, 2.971, 5.727], [0.69, 0.172, 21.061], [0.717, 6.569, 24.658], [7.721, 6.569, 24.651], [4.22, 10.45, 23.181], [5.97, 2.614, 24.281], [7.72, 10.452, 23.182], [5.97, 4.085, 22.888], [9.472, 6.614, 22.695], [9.469, 2.614, 24.288], [4.174, 0.15, 21.031], [4.179, 9.599, 19.197], [7.664, 2.719, 20.502], [0.743, 9.365, 19.468], [5.971, 6.613, 22.695], [9.471, 4.085, 22.897], [6.115, 0.717, 17.266], [0.652, 5.36, 21.054], [4.227, 5.805, 20.92], [7.777, 9.397, 19.442], [7.72, 5.2, 23.178], [7.716, 3.762, 24.708], [9.577, 2.806, 18.804], [0.72, 5.202, 23.184], [7.796, 4.047, 18.756], [2.222, 2.504, 13.904], [0.651, 7.878, 20.809], [0.651, 4.087, 19.37], [2.445, 1.641, 20.502], [2.077, 5.508, 18.921], [4.531, 10.08, 17.273], [2.467, 1.365, 22.698], [2.469, 9.338, 22.897], [9.454, 1.583, 20.563], [2.152, 2.851, 18.883], [2.354, 0.19, 19.106], [0.718, 10.452, 23.184], [5.972, 1.362, 22.698], [6.132, 6.584, 20.519], [2.466, 6.616, 22.7], [2.561, 0.728, 15.897], [4.22, 5.201, 23.179], [6.048, 0.239, 19.313], [4.222, 6.567, 24.654], [7.744, 7.897, 20.829], [9.469, 9.336, 22.892], [4.221, 3.76, 24.706], [4.267, 2.704, 20.515], [5.971, 9.334, 22.891], [5.944, 1.696, 20.653], [7.841, 0.183, 21.071], [9.45, 5.397, 18.968], [0.719, 1.32, 24.659], [0.652, 2.72, 20.903], [9.415, 6.733, 20.528], [2.47, 2.614, 24.284], [10.159, 7.505, 15.488], [7.718, 9.011, 24.709], [0.717, 9.012, 24.709], [9.404, 8.151, 18.957], [3.807, 3.273, 16.119], [2.332, 6.605, 20.541], [2.469, 7.864, 24.285], [4.22, 9.009, 24.708], [0.72, 3.762, 24.711], [9.558, 0.173, 19.078], [7.72, 1.319, 24.658], [7.997, 4.273, 16.799], [4.219, 1.318, 24.653], [2.47, 4.087, 22.895], [9.469, 1.365, 22.701], [5.97, 7.863, 24.281], [9.469, 7.863, 24.281], [2.368, 2.372, 15.575], [6.252, 2.593, 18.175], [6.286, 3.547, 15.34], [5.713, 8.22, 19.39], [4.131, 4.187, 18.576], [6.337, 5.495, 18.813], [7.553, 9.82, 17.395], [8.083, 6.782, 16.743], [6.104, 9.424, 14.312], [0.726, 8.84, 15.663], [6.846, 7.054, 14.647], [6.543, 3.54, 12.875], [2.142, 8.525, 14.808], [7.131, 6.117, 12.631], [6.703, 1.205, 15.461], [9.391, 1.387, 16.811], [0.858, 2.88, 16.253], [7.763, 5.388, 21.049], [10.405, 10.256, 15.12], [2.759, 8.212, 19.462], [1.05, 9.043, 17.35]]}, "structure_after_r2SCAN": {"cell_angstrom": [10.5, 10.5, 30.0], "elements": "Si Si Si Si O Si O O O O O O O O Si O Si O O O O Si Si O Si O Si Si O Si O Si O O Si O O Si Si O Si O O O Si O Si O O O O O O O O Si O O O Si O O O O O O Si O O O Si O O O O Hf Hf Hf O O Hf O Hf O Hf O O Hf O O Hf Hf O O Hf Hf O O Hf Hf O O O O Hf O O Hf O Hf O O Hf O O O O O O O Hf O O O O Hf Hf O O O O O Hf Hf O O O O O O O O Hf Hf Tc O Sr O Sr O O Sr Sr Tc O O O Sr O Sr O O O O O", "tags": "101101010100101010011001100100000010100100011100110111110010110101011110122222222111122111122121111111221112212121212212111211212211122212122222111111111111111111111", "positions_angstrom": [[3.885, 0.179, 11.611], [0.029, 0.477, 6.28], [5.19, 2.797, 12.187], [1.39, 0.986, 9.921], [0.359, 4.674, 5.64], [9.4, 2.468, 11.038], [9.82, 3.483, 7.663], [8.784, 1.191, 11.778], [0.684, 6.24, 7.85], [6.991, 9.695, 12.179], [0.181, 1.954, 5.628], [3.672, 9.9, 7.932], [10.181, 7.562, 10.02], [10.15, 7.222, 5.652], [4.571, 3.95, 9.558], [7.643, 7.976, 5.729], [10.294, 6.185, 9.175], [6.54, 6.491, 7.528], [8.519, 3.264, 5.36], [4.73, 10.332, 10.266], [1.384, 7.942, 12.025], [5.299, 6.483, 8.539], [2.772, 0.63, 7.33], [4.096, 3.97, 12.657], [8.321, 10.114, 11.493], [7.267, 3.893, 7.582], [9.726, 9.904, 8.801], [3.12, 4.953, 11.828], [4.418, 3.445, 8.031], [9.18, 8.419, 6.156], [9.658, 9.838, 5.48], [4.358, 3.107, 6.461], [4.987, 6.878, 5.449], [2.139, 1.494, 8.558], [0.191, 4.973, 11.794], [1.559, 10.446, 6.488], [3.676, 9.238, 12.402], [0.732, 6.16, 6.22], [6.57, 6.749, 5.939], [5.307, 8.011, 9.086], [3.713, 6.039, 6.112], [9.44, 8.628, 7.775], [3.912, 6.239, 7.716], [5.284, 2.884, 10.545], [4.196, 9.164, 9.28], [3.572, 6.528, 11.914], [8.556, 4.02, 8.537], [9.779, 0.637, 7.724], [4.559, 1.316, 12.53], [9.877, 6.335, 12.289], [2.232, 6.563, 5.719], [0.328, 2.109, 10.371], [5.501, 5.31, 9.62], [9.508, 9.076, 12.077], [8.436, 3.14, 9.893], [10.349, 7.811, 11.623], [7.074, 5.351, 5.289], [8.817, 5.601, 8.86], [9.673, 3.736, 12.085], [9.993, 3.36, 6.051], [0.462, 5.123, 10.209], [2.435, 0.732, 11.117], [3.708, 4.437, 5.764], [0.637, 10.068, 9.601], [3.584, 1.677, 6.372], [1.634, 4.826, 12.472], [7.146, 3.866, 5.957], [3.179, 4.413, 10.28], [2.989, 8.37, 10.041], [8.508, 10.008, 9.847], [2.927, 7.999, 11.624], [5.812, 2.971, 5.727], [-0.454, -0.599, 21.04], [-0.398, 5.769, 24.642], [6.606, 5.769, 24.635], [3.105, 9.65, 23.165], [4.854, 1.814, 24.265], [6.605, 9.652, 23.166], [4.854, 3.285, 22.872], [8.357, 5.814, 22.68], [8.354, 1.814, 24.272], [3.106, -0.628, 20.987], [3.059, 8.877, 19.129], [6.521, 1.926, 20.458], [-0.363, 8.608, 19.474], [4.856, 5.813, 22.68], [8.355, 3.285, 22.881], [5.088, -0.059, 17.229], [-0.444, 4.602, 21.046], [3.112, 5.038, 20.878], [6.666, 8.623, 19.404], [6.605, 4.4, 23.162], [6.601, 2.962, 24.692], [8.475, 2.065, 18.829], [-0.395, 4.402, 23.168], [6.677, 3.29, 18.796], [1.227, 2.118, 13.77], [-0.453, 7.124, 20.812], [-0.453, 3.337, 19.383], [1.328, 0.889, 20.493], [0.952, 4.774, 18.901], [3.387, 9.501, 17.232], [1.351, 0.565, 22.683], [1.354, 8.538, 22.881], [8.337, 0.797, 20.553], [1.034, 2.099, 18.862], [1.229, -0.549, 19.109], [-0.397, 9.652, 23.168], [4.856, 0.562, 22.682], [5.008, 5.827, 20.5], [1.351, 5.816, 22.684], [1.109, 0.26, 15.774], [3.105, 4.401, 23.164], [4.988, -0.493, 19.236], [3.106, 5.767, 24.638], [6.64, 7.122, 20.773], [8.354, 8.536, 22.876], [3.105, 2.96, 24.691], [3.167, 1.927, 20.491], [4.855, 8.534, 22.876], [4.818, 0.881, 20.671], [6.711, -0.6, 21.054], [8.352, 4.65, 18.972], [-0.396, 0.52, 24.643], [-0.458, 1.95, 20.901], [8.322, 5.969, 20.541], [1.354, 1.814, 24.268], [9.416, 6.574, 15.486], [6.603, 8.211, 24.693], [-0.399, 8.212, 24.693], [8.342, 7.388, 18.941], [2.716, 2.618, 16.077], [1.228, 5.866, 20.518], [1.353, 7.064, 24.269], [3.105, 8.209, 24.692], [-0.395, 2.962, 24.695], [8.419, -0.577, 19.034], [6.605, 0.519, 24.642], [7.044, 3.51, 16.828], [3.104, 0.518, 24.637], [1.355, 3.287, 22.879], [8.354, 0.565, 22.686], [4.855, 7.063, 24.265], [8.354, 7.063, 24.266], [1.22, 1.922, 15.448], [5.176, 1.882, 18.037], [5.338, 2.824, 15.419], [4.551, 7.48, 19.418], [3.021, 3.445, 18.583], [5.238, 4.75, 18.781], [6.393, 8.892, 17.348], [7.3, 6.041, 16.922], [6.359, 8.936, 14.347], [-0.365, 8.134, 15.644], [6.656, 6.591, 14.706], [6.461, 3.138, 13.046], [1.036, 8.156, 14.697], [7.527, 5.387, 13.068], [6.022, 0.557, 15.573], [8.383, 0.927, 16.74], [-0.23, 2.632, 16.072], [6.647, 4.604, 21.01], [8.944, 9.329, 15.15], [1.632, 7.478, 19.424], [-0.005, 8.405, 17.31]]}, "run_times": ["melt and quench of 2 cells with the learned potential PET-MAD, 64 runs (165 atoms): 2,570 to 5,866 s each on 4 vCPUs (AMD EPYC, Intel Xeon).", "r²SCAN relaxation, 127 runs (165 atoms): 171 to 1,228 s each on 16 vCPUs (AMD EPYC, Intel Xeon).", "HSE06 single point, 4 runs (165 atoms): 699 to 2,235 s each on 16 vCPUs (AMD EPYC, Intel Xeon)."]}